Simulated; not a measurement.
{"formula": "V6Mo5Ir", "space_group": "Immm", "property": "orbital make-up of the electronic states", "method": {"name": "r²SCAN, with Löwdin's projections of the states", "program": "our DFT code", "known_error": "In our tests on 61 crystals, our DFT code and VASP agreed within 0.05 eV on a centre and 1 point on a share nine times in ten, but another choice of orbitals often changes a share by 10 to 60% of itself, and typically moves a centre by 0.1 eV, or by 0.3 for an early metal's d and 0.7 for a metal's p."}, "notes": ["Our DFT code projects the states on free atoms' orbitals, made orthogonal by Löwdin's method, and our own script averages over energy, so counts and shares are approximate.", "A shell's centre is the mean energy of the middle 80% of its filled states, over all its element's atoms, and its marks are the means around their 10% and 90% points. Its count includes its share of the bonds, so a formally empty shell has one too.", "Energies are from the Fermi level, and states are counted down to −12 eV, or −17 for V 3d and Mo 4d. A shell may have gaps between its marks, so its centre is a mean and needn't be a level. Weight in a distant band can pull a mark far out, and the centre too.", "Densities of states are of both spins, and are converged to about 5%, except beside narrow peaks and in dips. Those at the Fermi level are averaged over about 0.1 eV, so beside a steep edge they take in its tail.", "The rest of the states lies in shells that aren't named, such as most elements' outer s, or in no orbital, as between the atoms. Most metals' empty p shells aren't projected on, so their neighbours' counts and shares take in part of that weight.", "These states are calculated without spin–orbit coupling, which would split Ir 5d."], "values": {"filled_shells": {"V 3d": {"electrons_per_atom": 3.9, "centre_eV": -1.93, "lower_mark_eV": -4.0, "upper_mark_eV": -0.6}, "Mo 4d": {"electrons_per_atom": 5.4, "centre_eV": -2.34, "lower_mark_eV": -4.2, "upper_mark_eV": -0.8}, "Ir 5d": {"electrons_per_atom": 7.8, "centre_eV": -3.87, "lower_mark_eV": -4.8, "upper_mark_eV": -1.7}}, "states_at_the_fermi_level_per_eV_per_atom": 0.51, "mean_states_per_eV_per_atom_in_ranges_from_the_fermi_level": {"−1.5 to 0 eV": 1.16, "−0.3 to 0 eV": 0.58, "0 to 0.3 eV": 0.48, "0 to 1.5 eV": 0.83}, "shares_at_the_fermi_level_percent": {"V 3d": 44, "Mo 4d": 33, "Ir 5d": 5, "the rest": 18}, "states_at_the_fermi_level_per_eV_per_atom_of_its_element": {"V 3d": 0.45, "Mo 4d": 0.41, "Ir 5d": 0.31}}, "structure": {"cell": {"a": 4.312, "b": 6.086, "c": 12.935}, "sites": [["V", "4g", 0, 0.247, 0], ["V", "8l", 0, 0.2513, 0.3329], ["Mo", "2b", 0, 0.5, 0.5], ["Mo", "4i", 0, 0, 0.1671], ["Mo", "4j", 0.5, 0, 0.3359], ["Ir", "2c", 0.5, 0.5, 0]], "relaxed_in": "r²SCAN", "starting_structure": "a calculated one from the Alexandria database"}, "ground_state": {"method": "r²SCAN", "program": "our DFT code", "energy_above_hull_meV_per_atom": 7, "magnetic_order": "none"}, "notes_on_the_results": {"notes": ["Within 1.5 eV of the Fermi level the density of states, per eV and atom and averaged over about 0.1 eV, is highest (1.59) at −0.85 eV. It stays above half of that from −2.83 to −0.48 eV, which reaches beyond those 1.5 eV. Within 1.5 eV of the Fermi level it is lowest (0.46) at +0.35 eV."]}, "run_times": {"this_property": ["Our DFT code, r²SCAN single point with density of states (12 atoms, 9×9×9 k-mesh, 16×16×16 k-mesh for the density of states): 58 s on 16 vCPUs (AMD EPYC)."]}}